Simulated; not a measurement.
{"formula": "ZrMn3", "space_group": "R-3m", "property": "plasma frequency and Fermi velocity", "method": {"name": "r²SCAN", "program": "The DFT code and BoltzTraP2 26.3.1", "known_error": "In our tests on 28 metals, its plasma frequencies missed the measured ones by 13% in the median and were mostly too high, most of all in the magnets Fe and FeSn, at 1.7 and 2.6 times the measured."}, "notes": ["BoltzTraP2 interpolated the bands from 1231 irreducible k-points. The sums over the Fermi surface are at 300 K, without spin–orbit coupling, averaged over magnetic domains. The plasma frequency is Drude's, unscreened. All electrons are taken to have one mean free path λ, which isn't calculated. Correlations that make electrons heavier are left out.", "These are the figures of the magnetic order that is given, and can change much with that order.", "The remaining notes are on the crystal's structure and ground state.", "r²SCAN can give a metal moments that are too large, or that the real one lacks, and can choose the wrong order.", "r²SCAN's large moments on Mn made several metals' volumes over 5% too large in our tests."], "caution": "The crystal's structure or ground state is in some doubt; see the notes after the results.", "values": {"plasma_frequency_eV": 1.27, "rms_fermi_velocity_1e5_m_per_s": 1.21, "resistivity_times_mean_free_path_1e-16_ohm_m2": 39.4, "lowest_plasma_frequency_eV": 1.2, "highest_plasma_frequency_eV": 1.39, "resistivity_times_mean_free_path_along_best_axis_1e-16_ohm_m2": 33.2, "resistivity_times_mean_free_path_along_worst_axis_1e-16_ohm_m2": 43.5}, "structure": {"cell": {"a": 5.199, "c": 24.655}, "sites": [["Zr", "3a", 0, 0, 0], ["Zr", "6c", 0, 0, 0.1393], ["Mn", "3b", 0, 0, 0.5], ["Mn", "6c", 0, 0, 0.3364], ["Mn", "18h", 0.1623, 0.8377, 0.249]], "relaxed_in": "r²SCAN", "starting_structure": "a calculated one from the Alexandria database"}, "ground_state": {"method": "r²SCAN", "program": "dft", "energy_above_hull_meV_per_atom": 49, "magnetic_order": "antiferromagnetic"}, "notes_on_the_results": {"notes": ["The plasma frequency is 1.20 eV in the ab plane and 1.39 along c, with a root mean square of 1.27. On their own k-mesh, these sums have 0.68 states per eV and atom at the Fermi level.", "The resistivity times λ is 43.5 × 10⁻¹⁶ Ω m² in the ab plane and 33.2 along c, with a harmonic mean of 39.4.", "The remaining notes are on the crystal's structure and ground state.", "In its magnetic order, a distortion strains the crystal by up to 1.2% and shifts atoms by up to 0.09 Å, which is averaged out in the structure that is given."]}, "run_times": {"this_property": ["r²SCAN single point with band energies, 15 runs (24 atoms, 240 k-points, spin-polarised): from 86 s (bands at 64 k-points) to 3.1 min (bands at 160 k-points) on 16 vCPUs (AMD EPYC), summing to 40 min.", "BoltzTraP2, band interpolation and Boltzmann transport, 4 runs (24 atoms, 30 bands): from 4 s (64 irreducible k-points) to 13 s (1,231 irreducible k-points) on 4 vCPUs (AMD EPYC), summing to 28 s.", "Together these used 11 vCPU-hours."]}}